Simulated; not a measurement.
{"formula": "KCr2F12", "space_group": "P-1", "property": "plasma frequency and Fermi velocity", "method": {"name": "r²SCAN+U+rVV10 (U = 1 eV on Cr)", "program": "The DFT code and BoltzTraP2 26.3.1", "known_error": "In our tests on 28 metals, its plasma frequencies missed the measured ones by 13% in the median and were mostly too high, most of all in the magnets Fe and FeSn, at 1.7 and 2.6 times the measured."}, "notes": ["BoltzTraP2 interpolated the bands from 1598 irreducible k-points. The sums over the Fermi surface are at 300 K, without spin–orbit coupling. The plasma frequency is Drude's, unscreened. All electrons are taken to have one mean free path λ, which isn't calculated. Correlations that make electrons heavier are left out.", "These figures depend on the U, and this method can leave a real Mott insulator metallic.", "These are the figures of the magnetic order that is given, and can change much with that order.", "The remaining notes are on the crystal's structure and ground state.", "r²SCAN+U+rVV10 can choose the wrong magnetic order, or give one to a crystal that really has none."], "caution": "Some of these results are doubtful; see the notes after them.", "structure": {"cell": {"a": 4.725, "b": 4.742, "c": 8.744, "alpha": 101.6, "beta": 91.94, "gamma": 97.87}, "sites": [["K", "1a", 0, 0, 0], ["Cr", "2i", 0.3924, 0.3118, 0.7228], ["F", "2i", 0.1243, 0.4624, 0.8377], ["F", "2i", 0.1763, 0.9745, 0.6912], ["F", "2i", 0.2412, 0.386, 0.5577], ["F", "2i", 0.3349, 0.8336, 0.3772], ["F", "2i", 0.3943, 0.3492, 0.2275], ["F", "2i", 0.4662, 0.7731, 0.1031]], "relaxed_in": "r²SCAN+U+rVV10 (U = 1 eV on Cr)", "starting_structure": "a guess, made by putting other elements into another crystal's structure, and relaxing or resizing it with learned potentials"}, "values": {"plasma_frequency_eV": 0.49, "rms_fermi_velocity_1e5_m_per_s": 0.44, "resistivity_times_mean_free_path_1e-16_ohm_m2": 95.8, "lowest_plasma_frequency_eV": 0.14, "highest_plasma_frequency_eV": 0.76, "resistivity_times_mean_free_path_along_best_axis_1e-16_ohm_m2": 41.4, "resistivity_times_mean_free_path_along_worst_axis_1e-16_ohm_m2": 738, "spin_polarisation_of_current_percent": 100}, "ground_state": {"method": "r²SCAN+U+rVV10", "program": "dft", "energy_above_hull_meV_per_atom": 12, "magnetic_order": "ferromagnetic", "kind_of_order_is_decided_in_this_method": false}, "notes_on_the_results": {"notes": ["The plasma frequency is 0.76 eV at 2° from a, 0.35 at 10° from b and 0.14 at 2° from the normal to the ab plane, with a root mean square of 0.49.", "The resistivity times λ is 41.4 × 10⁻¹⁶ Ω m² along a, 172 at 9° from b and 738 at 3° from the normal to the ab plane, with a harmonic mean of 95.8.", "The mean plasma frequency is 0.49 eV for the majority spin and 0.00 eV for the minority spin, which add in squares. In these sums the two spins have 0.59 and 0.00 states per eV and atom. With one relaxation time, the current's spin polarisation is 100%, in favour of the majority spin.", "A plasma frequency under 0.2 eV may be mostly the k-mesh's noise.", "The remaining notes are on the crystal's structure and ground state.", "The crystal's relaxation began in space group P1 with 15 atoms in the primitive cell, and ended within 0.03 Å of the higher symmetry of space group P-1.", "The magnetic order is undecided, since the lowest states are too close to rank with confidence.", "The ground state's Fermi level lies about 0.2 eV above a gap of about 1.4 eV, with 1 electron between them for every 15 atoms.", "The crystal comes out as a metal with its U, which suits insulators: a U favours moments, and an order of charges or orbitals that would open a gap can be missed."]}, "run_times": {"this_property": ["r²SCAN+U+rVV10 single point with band energies, 7 runs (15 atoms, 528 k-points, spin-polarised): from 41 s (bands at 590 k-points) to 1.7 min (bands at 533 k-points) on 16 vCPUs, summing to 8.1 min.", "BoltzTraP2, band interpolation and Boltzmann transport, 3 runs (15 atoms, 3 bands): from 3 s (212 irreducible k-points) to 9 s (1,598 irreducible k-points) on 4 vCPUs (Intel Xeon), summing to 15 s.", "Together these used 2.2 vCPU-hours."]}}